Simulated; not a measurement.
{"formula": "Cr2AlC", "space_group": "P6_3/mmc", "property": "relaxed structure and ground state", "method": {"name": "r²SCAN", "program": "VASP 6.6.1", "in_general": "The crystal is relaxed with density functional theory in VASP, a plane-wave PAW code, using r²SCAN, a meta-GGA functional, with spin. DFT starts from a learned potential's guess (PET-MAD or PET-OMat) where that lies near the starting structure, and from the starting structure too where the guess goes far. A few collinear magnetic orders are tried wherever a moment survives, and the relaxation keeps the starting symmetry unless such an order lowers it. All this is at 0 K, for perfectly ordered crystals, without zero-point energy, spin–orbit coupling, a Hubbard U or long-range dispersion forces. VASP gives the energies, forces and stresses, and our own optimiser moves the atoms and the cell, with the stress corrected for the finite cutoff.", "caveats": ["In our tests r²SCAN made most magnetic metals' net moments too large, a few by over half. A weak moment can be several times too large, and even a large one may not be real.", "r²SCAN puts the magnetic metals Cr, Fe and Co too low in energy beside many of their compounds, so one that has been made can seem unstable, most of all where that element is among its competing phases. In our tests, the formation energies of CoSb, Co₂P, Zr₂Co, HfCo₂, FeGe, FeSi and Cr₃Si lay about 0.1 to 0.2 eV per atom above measured ones, but those of Pt's alloys with Cr or Fe (CrPt₃, FePt, FePt₃ and Fe₃Pt) lay about as far below."]}, "notes": ["r²SCAN puts the magnetic metals Cr, Fe and Co too low in energy beside many of their compounds, so one that has been made can seem unstable, most of all where that element is among its competing phases. In our tests, the formation energies of CoSb, Co₂P, Zr₂Co, HfCo₂, FeGe, FeSi and Cr₃Si lay about 0.1 to 0.2 eV per atom above measured ones, but those of Pt's alloys with Cr or Fe (CrPt₃, FePt, FePt₃ and Fe₃Pt) lay about as far below.", "In our tests r²SCAN made most magnetic metals' net moments too large, a few by over half. A weak moment can be several times too large, and even a large one may not be real."], "structure": {"cell": {"a": 2.853, "c": 12.796}, "sites": [["Cr", "4f", "1/3", "2/3", 0.5858], ["Al", "2c", "1/3", "2/3", 0.25], ["C", "2a", 0, 0, 0]], "relaxed_in": "r²SCAN", "starting_structure": "a calculated one from the Materials Project", "before_relaxation": {"space_group": "P6_3/mmc", "cell": {"a": 2.825, "c": 12.601}, "sites": [["Cr", "4f", "1/3", "2/3", 0.5851], ["Al", "2c", "1/3", "2/3", 0.25], ["C", "2a", 0, 0, 0]]}}, "values": {"volume_Å3_per_atom": 11.27, "density_g_per_cm3": 5.26, "formation_energy_eV_per_atom": -0.132, "cohesive_energy_eV_per_atom": 4.67, "band_gap_eV": 0.0, "magnetic_order": "antiferromagnetic", "net_spin_moment_μB_per_formula_unit": 0.0, "largest_atomic_spin_moment_μB": 1.32}, "notes_on_the_results": {"notes": ["Relaxed Cr₂AlC: space group P6_3/mmc, 8 atoms in the primitive cell, 11.27 Å³ per atom, 5.26 g/cm³", "Neighbours: Cr has 3 C at 1.98 Å, 3 Al at 2.67 Å and 9 Cr (3 at 2.74 and 6 at 2.85 Å). Al has 6 Cr at 2.67 Å and 6 Al at 2.85 Å [anticuboctahedron]. C has 6 Cr at 1.98 Å [CCr₆ octahedron].", "Formation energy: −0.132 eV per atom, from antiferromagnetic bcc Cr (space group Im-3m), fcc Al (space group Fm-3m) and graphite (space group P6_3/mmc).", "Magnetism: antiferromagnetic, with no net moment. Spins are opposed in 2/3 of the Cr–Cr pairs at 2.74 Å and in 2/3 at 2.85 Å. The spins form alternating (110) layers, 1.4 Å apart. The moments within atomic spheres, whose radii are about 0.4 of each atom's shortest bond and so grow with it, are Cr ±1.32, Al ±0.03, C ±0.09 μB.", "This is the lowest state found from 16 collinear starts. On the structure relaxed from parallel spins, rougher runs with fewer k-points give the states these energies in meV per Cr, by the share of Cr–Cr pairs that are opposed: this order (2/3 at 2.70 Å and none at 4.20 Å), −57; 1/3 at 2.70 Å and none at 4.20 Å (0.9 μB on Cr), −27; parallel (0.8 μB on Cr), 0; all at 2.70 Å and none at 4.20 Å (0.6 to 1.3 μB on Cr), +7.3. With each relaxed and with the full k-points, this state lies 77 meV per Cr below parallel spins. The list leaves out further states, from +11.8 up.", "This order strains the crystal by up to 0.3% and shifts atoms by up to 0.04 Å, which is averaged out in the structure above.", "Band gap (r²SCAN): none, so it is a metal. The density of states at the Fermi level, averaged over about 0.1 eV, is 0.44 per eV per atom."]}, "run_times": {"this_calculation": ["VASP, r²SCAN single point, 16 runs (8 atoms): from 61 s (363 k-points, light settings) to 35 min (363 k-points, spin-polarised, light settings) on 4 vCPUs, summing to 2.0 h.", "VASP, r²SCAN single point, 8 runs (16 atoms, spin-polarised): from 6.5 min (216 k-points, light settings) to 18 min (294 k-points) on 16 vCPUs, summing to 80 min.", "The learned potential PET-OMat, finite-difference Hessian to precondition DFT's relaxation, 6 runs: from 7 s to 17 s (both of those: 16 atoms) on 4 vCPUs (Intel Xeon), summing to 60 s.", "VASP, r²SCAN relaxation, 6 runs (spin-polarised): from 6.4 min (8 atoms, 363 k-points, 3 steps) to 21 min (16 atoms, 108 k-points, 4 steps) on 16 vCPUs, summing to 82 min.", "VASP, r²SCAN single point with band energies (16 atoms, 294 k-points, bands at 138 k-points, spin-polarised): 28 min on 16 vCPUs (Intel Xeon).", "Together these used 59 vCPU-hours."]}}